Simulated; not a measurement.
{"formula": "Cs2RbKBr4", "space_group": "P2/m", "property": "refractive index and optical absorption", "method": {"name": "r²SCAN+rVV10 by independent particles, moved to HSE06's gap, without excitons, local fields, phonons or spin–orbit coupling", "program": "dft", "known_error": "In our tests on 54 crystals with direct gaps over 1.2 eV, it missed the refractive index measured below the gap by 3% on average, while Abbe numbers were about a quarter too high, and absorption near the edge was often only half the measured."}, "notes": ["The onsets rest on HSE06's gap, which is too narrow in such halides, and leave out excitons, which lower a real edge and so take back part of that error. In our tests on five, that gap lay from 1.5 eV under the measured edge of absorption to 0.3 above it.", "The remaining notes are on the crystal's structure and ground state.", "The gap of a halide in r²SCAN+rVV10 is typically 25 to 35% too narrow, by our tests."], "caution": "Some of these results are doubtful; see the notes after them.", "structure": {"cell": {"a": 8.479, "b": 4.893, "c": 8.59, "beta": 109.18}, "sites": [["Cs", "1a", 0, 0, 0], ["Cs", "1e", 0.5, 0.5, 0], ["Rb", "1f", 0, 0.5, 0.5], ["K", "1g", 0.5, 0, 0.5], ["Br", "2m", 0.2492, 0, 0.7296], ["Br", "2n", 0.2635, 0.5, 0.2738]], "relaxed_in": "r²SCAN+rVV10", "starting_structure": "a calculated one from the Alexandria database"}, "values": {"refractive_index_at_long_wavelengths": 1.62, "electronic_permittivity": 2.62, "refractive_index_at_589_nm": 1.64, "birefringence_at_long_wavelengths": 0.003, "birefringence_at_589_nm": 0.003, "abbe_number": 38, "onset_of_direct_absorption_at_1_per_μm_eV": 5.55, "onset_above_band_gap_eV": 0.02, "onset_of_direct_absorption_at_10_per_μm_eV": 6.29, "direct_absorption_at_589_nm_per_μm": 0, "efficiency_of_an_ideal_solar_cell_0.5_μm_thick_by_direct_absorption_percent": 0.0}, "ground_state": {"method": "r²SCAN+rVV10", "program": "dft", "energy_above_hull_meV_per_atom": 30, "magnetic_order": "none"}, "notes_on_the_results": {"notes": ["Every transition is moved up by 0.68 eV, which makes the least direct gap 5.52 eV, as in HSE06. That is also its band gap.", "The transition across r²SCAN+rVV10's least direct gap, at Γ, is allowed: its Kane energy 2|p|²/m is 6.43 eV, as a mean over polarisations. That is summed over the 3 transitions within about 0.03 eV of the lowest.", "The polarisations' onsets lie close together: their spread, from where one reaches 1 per μm to where all do, is 0.02 eV.", "Up to 13 eV, the mean ε₂, smoothed by 0.1 eV, has peaks of 3.6 at 8.2 eV, 4.3 at 9.7 eV and 3.1 at 10.5 eV.", "Spin–orbit coupling, which is left out, narrows the least direct gap by 0.17 eV, and may move the onsets by as much."]}, "run_times": {"this_property": ["HSE06 single point (8 atoms, 16 k-points): 8 s on 16 vCPUs (Intel Xeon).", "r²SCAN+rVV10 single point with independent-particle optics (8 atoms, 54 k-points, 89 bands, k·p interpolation between the k-points): 53 s on 4 vCPUs (Intel Xeon).", "r²SCAN+rVV10 single point with independent-particle optics (8 atoms, 54 k-points, 1 k-point for the optics, 30 empty bands): 24 s on 4 vCPUs (AMD EPYC).", "Together these used 7.3 vCPU-minutes."]}}